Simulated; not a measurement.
{"material": "amorphous SiO₂/largely crystalline HfO₂ with an oxide layer of 75% Sc and 25% Bi", "family": "dipole layers between amorphous silica and largely crystalline hafnia", "design": {"dopant": "Bi", "codopant": "Sc", "share": 75}, "added_cations_1e14_per_cm2": {"Bi": 1.81, "Sc": 5.44}, "method": "Learned potentials made this structure. NEP89 quenched the two films, and PET-MAD relaxed them, and then, with every mass set to 25 u, melted the middle of the stack at 5000 K, held it at 3200 K for 4.5 ps, cooled it to 1400 K in 9 ps and then to 100 K, and relaxed it. r²SCAN at 500 eV (PAW, Γ point, dipole correction) then relaxed it for up to 12 steps, towards 0.12 eV/Å. Atoms tagged 0 stayed where the potentials put them, and those tagged 2 moved as one body. The undoped stacks' and crystalline oxides' values were calculated beforehand in the DFT code, with the same PAW files. A threshold shift is the vacuum step of a blank, which is the same stack with a layer of HfO₂, less this stack's.", "check_against_measurements": "This method missed its check: for six elements, differences between mean shifts were 0.32 V off, where 0.25 was allowed and predicting no change gives 0.44. That supports a large change's direction, and not its size. The other quantities are unchecked. No measured shift was compared for Bi. Measured with Sc alone, in other stacks: −0.05 V for a whole film of its oxide, with fixed charge taken out (Adachi et al., ECS Transactions 11(4), 157, 2007).", "limits": "There is no silicon channel, gate metal or fixed charge, and the layer was put at the interface by hand. The potentials have no explicit long-range electrostatics. PET-MAD's energies favour large dipoles more than r²SCAN's do, so it probably exaggerates differences between layers. The slab's free faces can set its gap. The melt's height is fixed by an assumed volume for each oxide, which the added thickness mostly repeats.", "note": "This is one small glass. Its step scatters from glass to glass by 0.6 to 1.2 V, depending on the layer, so only the mean of many is a prediction. A state's shares are as the DFT code divides it among the atoms, and another division would give other shares.", "zero_of_the_shifts": "The blank only adds HfO₂ to HfO₂, which should shift nothing, yet its vacuum step lies 0.26 ± 0.05 V from that of the stack with no layer, for an unknown cause. So the zero of these shifts is unsure by about that much, and those from the blank were mostly more negative than the measured ones.", "threshold_shift_of_all_cells_V": {"mean": -0.292, "standard_error": 0.066, "cells": 126, "mean_from_the_stack_with_no_layer": -0.022}, "r2SCAN": {"vacuum_step_hafnia_less_silica_eV": -2.0, "slab_gap_eV": 3.256, "highest_filled_state_shares": {"Si": 0.01, "O": 0.94, "Hf": 0.02, "Bi": 0.0, "Sc": 0.03}, "lowest_empty_state_shares": {"Si": 0.0, "O": 0.43, "Hf": 0.1, "Bi": 0.44, "Sc": 0.03}, "threshold_shift_V": 1.148, "largest_force_left_eV_per_angstrom": 0.087, "dopants": {"Bi": {"effective_coordination_number": 4.32, "oxygen_bond_angstrom": 2.256, "share_of_its_oxygens_on_Si": 0.11, "share_of_its_oxygens_on_Hf": 0.89}, "Sc": {"effective_coordination_number": 4.87, "oxygen_bond_angstrom": 2.095, "share_of_its_oxygens_on_Si": 0.44, "share_of_its_oxygens_on_Hf": 0.68}}, "Si_O_Si_bridges": 41, "oxygens_on_one_Si": 14, "O_O_bonds": 0}, "structure_from_the_learned_potentials": {"cell_angstrom": [10.5, 10.5, 29.0], "elements": "Si O Si O O O O O O Si O O O O Si Si O Si O Si O O O O Si O Si Si O O Si O O Si Si Si O O O Si O Si O O O Si Si Si Si O O O O O O O O O O O Si Si O O Si O O Si O O O O O O O Hf Hf O O Hf O O O Hf O O Hf O Hf O O Hf O Hf O O Hf Hf O O Hf O O Hf O O O O Hf Hf Hf O O O O O Hf O Hf O O O O O O O O Hf Hf O O O Hf Hf Hf O O O O O O Hf Hf O Bi O Sc O Sc O O O Sc O O Sc Sc O Sc O O O Bi O", "tags": "00010100001101010001111001111001111101100101001000011001000111011110001111212111112121212121211111221211212122221112212222211211122122121222122211111111111111111111", "positions_angstrom": [[9.522, 5.212, 6.439], [1.116, 10.161, 7.649], [8.882, 2.516, 6.432], [2.74, 9.148, 11.742], [2.77, 6.05, 5.606], [8.076, 3.827, 12.77], [8.828, 3.955, 5.655], [6.67, 3.954, 9.005], [2.35, 8.626, 5.724], [1.227, 9.735, 6.059], [1.636, 5.731, 12.493], [9.52, 5.906, 12.364], [7.623, 1.512, 6.165], [4.436, 8.459, 9.92], [9.323, 7.994, 6.378], [3.359, 4.447, 9.188], [2.025, 3.406, 5.344], [4.542, 7.228, 8.889], [2.175, 1.933, 7.394], [3.609, 9.729, 10.548], [6.382, 2.162, 10.866], [0.861, 1.838, 9.639], [2.46, 2.341, 11.757], [5.944, 7.46, 8.07], [6.15, 8.318, 6.691], [4.787, 0.189, 11.179], [1.688, 5.034, 13.96], [9.891, 8.017, 9.481], [2.841, 0.145, 9.428], [8.635, 5.38, 7.806], [1.447, 2.0, 5.937], [7.483, 10.357, 10.761], [7.112, 2.841, 14.953], [9.671, 9.016, 16.134], [9.233, 4.36, 11.761], [1.344, 2.926, 10.778], [1.71, 0.561, 5.216], [4.27, 3.149, 9.522], [6.282, 8.172, 15.142], [3.375, 7.465, 6.174], [9.518, 6.581, 5.596], [6.668, 3.828, 13.723], [7.717, 8.217, 6.271], [4.237, 5.781, 9.561], [3.365, 7.484, 7.8], [2.111, 4.739, 6.32], [0.446, 6.828, 12.079], [8.258, 4.146, 8.781], [6.875, 0.624, 7.331], [3.033, 4.495, 7.615], [9.944, 7.774, 7.884], [0.708, 9.563, 16.072], [0.055, 3.413, 11.721], [5.924, 9.937, 6.783], [8.842, 2.826, 8.03], [10.011, 9.648, 9.809], [4.935, 7.755, 5.719], [0.576, 4.932, 6.818], [10.242, 9.147, 5.69], [0.592, 8.041, 13.073], [8.371, 9.738, 9.613], [5.796, 2.677, 9.441], [5.98, 1.523, 8.323], [8.251, 8.085, 9.732], [6.289, 0.657, 11.479], [8.833, 4.501, 10.228], [5.1, 4.551, 16.383], [1.67, 0.915, 8.547], [10.326, 1.927, 6.06], [8.086, 10.448, 8.176], [1.971, 4.237, 10.004], [0.317, 7.114, 10.46], [6.238, 9.171, 18.292], [8.372, 9.011, 19.936], [1.398, 4.687, 23.779], [3.46, 2.17, 13.472], [8.403, 6.132, 22.249], [8.322, 1.321, 20.071], [8.419, 6.384, 20.076], [10.256, 2.09, 19.673], [6.65, 5.444, 14.164], [1.428, 0.894, 20.101], [6.646, 2.296, 21.773], [10.005, 7.808, 19.572], [1.391, 2.244, 23.716], [9.7, 3.777, 18.785], [3.146, 3.539, 23.355], [9.198, 7.803, 15.182], [6.648, 3.546, 23.36], [0.128, 5.099, 14.548], [4.901, 9.938, 23.776], [4.754, 9.002, 16.634], [10.144, 7.539, 21.758], [1.108, 4.915, 18.649], [6.879, 1.52, 17.87], [4.622, 3.263, 18.806], [8.429, 5.261, 18.196], [6.979, 9.931, 14.697], [6.651, 10.266, 21.962], [8.403, 9.944, 23.773], [1.411, 10.414, 17.811], [3.151, 5.01, 21.964], [2.868, 0.421, 13.932], [6.78, 7.753, 19.607], [10.147, 10.265, 21.952], [1.506, 3.419, 19.878], [3.145, 2.289, 21.768], [10.193, 6.331, 18.147], [4.901, 0.881, 22.253], [10.15, 8.793, 23.342], [1.398, 0.878, 22.241], [10.139, 2.293, 21.762], [1.138, 8.915, 19.214], [5.244, 3.307, 13.162], [3.007, 5.251, 18.133], [8.399, 2.251, 23.725], [4.901, 6.128, 22.252], [3.258, 9.527, 17.8], [3.152, 8.791, 23.346], [6.661, 7.544, 21.767], [3.154, 7.538, 21.763], [3.152, 10.262, 21.955], [4.895, 4.69, 23.784], [3.991, 2.374, 15.502], [2.423, 1.636, 17.787], [1.4, 7.496, 23.711], [4.601, 7.047, 17.142], [5.134, 5.273, 18.267], [6.423, 2.316, 19.609], [8.41, 7.5, 23.724], [6.65, 5.017, 21.97], [8.673, 4.836, 16.214], [8.398, 0.885, 22.247], [1.4, 6.124, 22.245], [3.106, 2.131, 19.586], [4.893, 2.246, 23.729], [5.07, 6.484, 20.031], [4.906, 7.497, 23.722], [8.4, 4.694, 23.78], [10.149, 5.011, 21.959], [6.892, 4.173, 18.985], [6.656, 8.794, 23.352], [10.146, 3.54, 23.351], [1.401, 9.938, 23.766], [3.001, 7.736, 19.437], [2.923, 5.58, 14.886], [2.342, 9.079, 13.648], [4.848, 1.096, 20.153], [4.861, 6.464, 15.188], [3.737, 8.277, 14.957], [8.6, 10.251, 15.829], [1.972, 3.431, 14.199], [3.062, 3.914, 16.228], [6.884, 6.514, 17.995], [1.32, 6.414, 20.118], [5.794, 2.339, 16.293], [8.119, 10.37, 18.326], [10.06, 0.862, 18.098], [8.686, 6.082, 14.524], [5.664, 0.229, 15.85], [6.61, 0.437, 13.041], [1.082, 3.949, 16.842], [10.045, 3.304, 15.616], [9.327, 8.733, 17.707]]}, "structure_after_r2SCAN": {"cell_angstrom": [10.5, 10.5, 29.0], "elements": "Si O Si O O O O O O Si O O O O Si Si O Si O Si O O O O Si O Si Si O O Si O O Si Si Si O O O Si O Si O O O Si Si Si Si O O O O O O O O O O O Si Si O O Si O O Si O O O O O O O Hf Hf O O Hf O O O Hf O O Hf O Hf O O Hf O Hf O O Hf Hf O O Hf O O Hf O O O O Hf Hf Hf O O O O O Hf O Hf O O O O O O O O Hf Hf O O O Hf Hf Hf O O O O O O Hf Hf O Bi O Sc O Sc O O O Sc O O Sc Sc O Sc O O O Bi O", "tags": "00010100001101010001111001111001111101100101001000011001000111011110001111212111112121212121211111221211212122221112212222211211122122121222122211111111111111111111", "positions_angstrom": [[9.522, 5.212, 6.439], [1.116, 10.161, 7.649], [8.882, 2.516, 6.432], [2.621, 9.14, 11.674], [2.77, 6.05, 5.606], [8.061, 3.8, 12.685], [8.828, 3.955, 5.655], [6.67, 3.954, 9.005], [2.35, 8.626, 5.724], [1.227, 9.735, 6.059], [1.588, 5.797, 12.427], [9.456, 5.941, 12.287], [7.623, 1.512, 6.165], [4.425, 8.463, 9.925], [9.323, 7.994, 6.378], [3.35, 4.461, 9.182], [2.025, 3.406, 5.344], [4.542, 7.228, 8.889], [2.175, 1.933, 7.394], [3.58, 9.725, 10.546], [6.302, 2.153, 10.87], [0.862, 1.842, 9.639], [2.478, 2.413, 11.717], [5.944, 7.46, 8.07], [6.15, 8.318, 6.691], [4.726, 0.153, 11.288], [1.61, 5.14, 13.913], [9.855, 8.036, 9.467], [2.862, 0.168, 9.419], [8.635, 5.38, 7.806], [1.447, 2.0, 5.937], [7.356, 10.315, 10.706], [7.252, 3.093, 15.004], [9.461, 9.375, 16.114], [9.229, 4.372, 11.732], [1.336, 2.963, 10.751], [1.71, 0.561, 5.216], [4.256, 3.159, 9.501], [6.118, 8.198, 15.042], [3.375, 7.465, 6.174], [9.518, 6.581, 5.596], [6.728, 3.944, 13.7], [7.717, 8.217, 6.271], [4.233, 5.789, 9.572], [3.365, 7.484, 7.8], [2.111, 4.739, 6.32], [0.382, 6.856, 12.028], [8.258, 4.146, 8.781], [6.875, 0.624, 7.331], [3.033, 4.495, 7.615], [9.944, 7.774, 7.884], [0.5, 9.863, 16.047], [0.061, 3.443, 11.709], [5.924, 9.937, 6.783], [8.842, 2.826, 8.03], [9.953, 9.66, 9.833], [4.935, 7.755, 5.719], [0.576, 4.932, 6.818], [10.242, 9.147, 5.69], [0.422, 8.046, 13.069], [8.316, 9.727, 9.611], [5.78, 2.684, 9.427], [5.98, 1.523, 8.323], [8.218, 8.072, 9.718], [6.238, 0.654, 11.489], [8.861, 4.501, 10.199], [4.946, 4.655, 16.372], [1.67, 0.915, 8.547], [10.326, 1.927, 6.06], [8.086, 10.448, 8.176], [1.947, 4.273, 9.974], [0.3, 7.143, 10.42], [6.022, 9.419, 18.182], [8.152, 9.317, 19.852], [1.155, 4.992, 23.706], [3.388, 2.242, 13.464], [8.161, 6.437, 22.176], [8.081, 1.639, 19.982], [8.212, 6.67, 19.993], [10.017, 2.385, 19.58], [6.716, 5.578, 14.022], [1.2, 1.194, 20.026], [6.404, 2.602, 21.7], [9.804, 8.11, 19.504], [1.149, 2.549, 23.643], [9.508, 4.013, 18.544], [2.904, 3.845, 23.282], [8.851, 8.355, 14.975], [6.405, 3.852, 23.287], [0.05, 5.285, 14.484], [4.658, 10.243, 23.703], [4.563, 9.2, 16.467], [9.902, 7.844, 21.685], [0.925, 5.198, 18.549], [6.538, 1.758, 17.818], [4.382, 3.732, 19.103], [8.244, 5.574, 18.113], [7.018, 9.87, 14.62], [6.408, 10.572, 21.889], [8.161, 10.249, 23.7], [1.262, 10.711, 17.783], [2.908, 5.316, 21.891], [2.696, 0.523, 13.878], [6.573, 8.041, 19.522], [9.905, 10.571, 21.879], [1.245, 3.718, 19.808], [2.903, 2.594, 21.695], [10.021, 6.616, 18.098], [4.658, 1.186, 22.18], [9.908, 9.098, 23.269], [1.156, 1.183, 22.168], [9.897, 2.598, 21.689], [0.943, 9.207, 19.156], [5.283, 3.314, 13.309], [2.824, 5.614, 18.118], [8.156, 2.556, 23.652], [4.658, 6.434, 22.179], [3.033, 9.726, 17.595], [2.91, 9.097, 23.273], [6.418, 7.85, 21.694], [2.912, 7.843, 21.69], [2.91, 10.568, 21.882], [4.652, 4.995, 23.711], [3.847, 2.433, 15.497], [2.309, 1.934, 17.744], [1.158, 7.801, 23.638], [4.446, 7.242, 16.99], [4.963, 5.543, 18.188], [6.175, 2.626, 19.55], [8.168, 7.806, 23.651], [6.407, 5.322, 21.897], [8.589, 5.282, 16.111], [8.156, 1.19, 22.174], [1.157, 6.429, 22.172], [2.892, 2.457, 19.568], [4.651, 2.552, 23.656], [4.854, 6.802, 19.95], [4.663, 7.802, 23.649], [8.158, 5.0, 23.707], [9.907, 5.316, 21.886], [6.736, 4.42, 18.834], [6.413, 9.099, 23.279], [9.904, 3.846, 23.278], [1.159, 10.243, 23.693], [2.795, 7.939, 19.329], [2.837, 5.704, 14.825], [2.178, 9.178, 13.567], [4.605, 1.374, 20.079], [4.74, 6.615, 15.089], [3.58, 8.413, 14.824], [8.367, 10.618, 15.955], [1.904, 3.544, 14.149], [2.947, 4.015, 16.174], [6.692, 6.802, 17.921], [1.102, 6.698, 20.059], [5.735, 2.384, 16.054], [7.868, 10.652, 18.229], [9.876, 1.12, 18.045], [8.628, 6.409, 14.407], [5.626, 0.292, 15.642], [6.68, 0.474, 13.026], [0.989, 4.221, 16.768], [9.834, 3.582, 15.64], [9.1, 8.94, 17.637]]}, "run_times": ["melt and quench of 2 cells with the learned potential PET-MAD, 64 runs (164 atoms): 3,296 to 5,388 s each on 4 vCPUs (AMD EPYC).", "r²SCAN relaxation, 126 runs (164 atoms): 92 to 1,962 s each on 16 vCPUs (AMD EPYC, Intel Xeon).", "HSE06 single point, 4 runs (164 atoms): 405 to 858 s each on 16 vCPUs (AMD EPYC, Intel Xeon)."]}